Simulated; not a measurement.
{"formula": "MnZrO3", "space_group": "R-3", "property": "magnetocrystalline anisotropy and orbital moments", "method": {"name": "r²SCAN with spin–orbit coupling, in the projected form, by second variation", "program": "dft", "known_error": "On insulators with first-row d³ or high-spin d⁵ ions in our tests, it missed the measured anisotropy by up to 0.35 meV per magnetic atom. On eight of those in the DFT code, second variation missed by up to 0.13 meV, which was half of that crystal's measured value, and gave the wrong sign for one with a tiny anisotropy. r²SCAN has no unique form for spins that can tilt. On 60 random magnets with small cells, in the DFT code but with older PAW data and coarser k-meshes, the spin–orbit part in its multicollinear form, which we trust less, differed from the projected form's by a median of 21%, and had the other sign for 6. In the projected form, second variation came within 10% of self-consistent runs for 56 of the 58 of those that had both."}, "notes": ["These values belong to the calculated collinear order, which may well not be the real one, and another order would have others.", "Spin–orbit coupling is added to the collinear state by second variation. In r²SCAN the spin moments within atomic spheres are Mn ±4.19 μB. This calculation leaves out the U, so its moments and gap differ from the ground state's. Without spin–orbit coupling, and on a rough k-mesh, the gap is about 3.1 eV.", "The anisotropy is for 0 K, and includes the dipolar energy.", "The remaining notes are on the crystal's structure and ground state.", "In our tests on oxides of divalent Mn or Ni, the gap in r²SCAN with a U was mostly too narrow, by up to 1.8 eV.", "r²SCAN+U can choose the wrong magnetic order, or give one to a crystal that really has none."], "caution": "Some of these results are doubtful; see the notes after them.", "values": {"anisotropy_constant_MJ_per_m3": 0.013, "anisotropy_energy_meV_per_magnetic_atom": 0.0049, "easy_axis": "c", "direction_is_clear_of_the_known_error": false}, "structure": {"cell": {"a": 5.44, "c": 14.436}, "sites": [["Mn", "6c", 0, 0, 0.14], ["Zr", "6c", 0, 0, 0.3551], ["O", "18f", 0.0142, 0.3064, 0.2534]], "relaxed_in": "r²SCAN+U (U = 1.7 eV on Mn)", "starting_structure": "a calculated one from the Materials Project"}, "ground_state": {"method": "r²SCAN+U", "program": "dft", "energy_above_hull_meV_per_atom": 40, "magnetic_order": "antiferromagnetic"}, "notes_on_the_results": {"notes": ["In the calculated order, spins are opposed in all of the Mn–Mn pairs at 3.23 Å and in all at 4.04 Å. The real crystal's pattern can be another.", "The easy axis comes out as c. Spins at right angles to it, along a, cost 0.0049 meV per magnetic atom more, so K = 0.0126 MJ/m³. K is less than semilocal functionals usually miss by in an insulator, so which direction is easier isn't settled.", "In meV per magnetic atom, the energy along a less that along c is made of −0.0253 from spin–orbit coupling in second variation and +0.0301 from the dipolar fields between the atoms (without a sample's shape). Half the change in each element's spin–orbit energy is Mn −0.0148, Zr −0.0130, O +0.0022. That splits what two elements cause together equally between them, and would add up to the first part if second order were exact.", "Orbital moments projected on orthogonalised (Löwdin) atomic orbitals are all under 0.002 μB.", "The dipolar part is summed over the spin density of the run without spin–orbit coupling. It leaves out each atom's field on itself, taking an atom to be all the points that lie nearest to it. With touching spheres as the atoms, it would be +0.0344 meV per magnetic atom, in place of +0.0301.", "In its projected form, r²SCAN sees the spin density only along the direction that is being tested, so a tilt of the spins away from that direction has no exchange field.", "The finest k-mesh has 784 points, with a smearing of 0.05 eV. The directions are compared by their free energies at that smearing. The PAW data and the cutoff, of 594 eV, are the defaults of the DFT code.", "The remaining notes are on the crystal's structure and ground state.", "Another structure of this formula, one from the Materials Project in space group R3c, lies 12 meV per atom below the crystal."]}, "run_times": {"this_property": ["r²SCAN single point (10 atoms, 98 k-points, spin-polarised): 16 s on 4 vCPUs (Intel Xeon).", "NumPy and SciPy, dipolar sum over the spin density: 7 s on 4 vCPUs (Intel Xeon).", "r²SCAN single point with force-theorem magnetic anisotropy, continued from the converged state, 2 runs (10 atoms, 98 k-points, spin-polarised): 35 s and 2.1 min (784-point k-mesh for the non-self-consistent bands) on 4 vCPUs (Intel Xeon).", "Together these used 12 vCPU-minutes."]}}